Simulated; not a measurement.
{"formula": "La2ZnCoO6", "space_group": "R-3", "property": "lattice thermal conductivity", "of": {"temperature_K": 600}, "method": {"name": "the phonons' Boltzmann equation with three-phonon, four-phonon and isotope scattering but none by spins, and wave-like tunnelling between branches, on forces from r²SCAN+U", "program": "The DFT code, phono3py 4.13 and FourPhonon 1.3, with our own scripts for the force constants", "known_error": "Our test against measurement left out runs that failed such a check."}, "notes": ["The crystal is taken as perfectly ordered, and any mixing of its elements on one kind of site, as in a solid solution, would usually lower the conductivity, and greatly if their masses differ widely.", "The forces are those of the antiferromagnetic state that was calculated, at 0 K. Heat that the spins carry is left out, and so is their scattering of phonons. That scattering would lower the lattice's part, above all where the spins are disordered. In our test at 300 K, MnF₂, MnO and MnTe, and NiO and Fe₂O₃ with a U, came out at 0.7 to 1.4 times their measured conductivities, but Cr₂O₃ at 3.4 times.", "Wavevectors q are in the reciprocal axes of the conventional cell.", "The remaining notes are on the crystal's structure and ground state.", "In our tests on oxides, the gap in r²SCAN with a U missed measured ones by 0.5 eV on average, and was about as often too wide as too narrow.", "r²SCAN+U can choose the wrong magnetic order, or give one to a crystal that really has none."], "caution": "Some of these results are doubtful; see the notes after them.", "values": {"conductivity_W_per_m_K": null}, "structure": {"cell": {"a": 5.52, "c": 13.184}, "sites": [["La", "6c", 0, 0, 0.2507], ["Zn", "3a", 0, 0, 0], ["Co", "3b", 0, 0, 0.5], ["O", "18f", 0.0161, 0.449, 0.2478]], "relaxed_in": "r²SCAN+U (U = 2.3 eV on Co)", "starting_structure": "a calculated one from the Open Quantum Materials Database"}, "ground_state": {"method": "r²SCAN+U", "program": "dft", "energy_above_hull_meV_per_atom": 0, "magnetic_order": "antiferromagnetic"}, "notes_on_the_results": {"notes": ["Those differ slightly, which adds to the error of any difference between the runs, and can by itself fail a check.", "The conductivity isn't settled, since the fitted force constants miss the cubic forces by 34.6%, where the limit is 25%. That is a failure of the fit, which in a magnet or a metal can come of the electrons changing their state as the atoms move.", "Its phonons' widths are on average 9.5% of their frequencies, where we trust this perturbation theory only up to 8%. The solution itself came to 1.65 W/(m K), as a mean over directions. That and the figures below may be far off, and count as no values. In our tests, crystals that were too anharmonic mostly came out at 0.4 to 0.9 times their measured conductivities, but CuI at 4 times. The force constants were fitted to the forces in 70 randomly displaced supercells, with Born charges found by perturbation theory with PBEsol+U, on the crystal as relaxed in that, with a U of 3.32 eV on Co.", "By direction, the solution came to 1.56 W/(m K) in the plane of a and b, and 1.83 along c.", "The heat capacity is 3.38 MJ/(m³ K). In displacements as large as classical thermal motion's, the cubic forces are 22% of the harmonic ones. The strongest bonds set that figure, which says little of a loosely held atom. Over all the modes, most of which carry little heat, the phonons' widths are on average 9.5% of their frequencies. Four-phonon collisions make 22% of the scattering of those that carry the heat.", "Half of the heat is carried by phonons below 120 cm⁻¹, and nine tenths below 519, in a spectrum that reaches 667. Half is carried by free paths of over 0.67 nm, in modes that hold 8.4% of the heat capacity. Half is carried by phonons that are faster than 2.5 km/s, and half by those that live longer than 0.43 ps. These medians follow whichever modes still carry the heat, so more scattering can raise them.", "By frequency, in steps of 100 cm⁻¹ from zero, the shares of the heat are 46, 16, 8, 6, 12 and 11%, with 2% above 600. By branch, counted from the lowest at each wavevector, the first 6 carry 13, 21, 11, 3, 2 and 2%, and the other 24 together 49%.", "These are the 8 modes with the largest shares of the heat on this mesh of 1,215 wavevectors, each with its number of equivalent wavevectors, its frequency, speed and lifetime, and their joint share: branch 2 at q = (1/9, 0, 0), ×6, 23 cm⁻¹, 3.0 km/s, 9.4 ps, 3.5%; branch 3 at q = (0, 0, 1/5), ×2, 32 cm⁻¹, 6.2 km/s, 6.1 ps, 2.0%; branch 2 at q = (1/9, 0, 1/5), ×6, 29 cm⁻¹, 3.2 km/s, 4.7 ps, 1.6%; branch 3 at q = (1/9, 0, 1/5), ×6, 54 cm⁻¹, 5.4 km/s, 1.6 ps, 1.5%; branch 3 at q = (1/9, 0, 0), ×6, 43 cm⁻¹, 5.2 km/s, 1.4 ps, 1.5%; branch 2 at q = (0, 1/9, 1/5), ×6, 30 cm⁻¹, 3.2 km/s, 3.9 ps, 1.3%; branch 1 at q = (1/9, 0, 0), ×6, 21 cm⁻¹, 2.9 km/s, 3.7 ps, 1.3%; branch 3 at q = (0, 1/9, 1/5), ×6, 50 cm⁻¹, 5.0 km/s, 1.0 ps, 0.8%. The modes nearest Γ also stand for the longer waves that the mesh misses, so their shares, and those of the lowest frequencies, depend on the mesh. The four-phonon rates are sampled at random, so the lifetime and share of a mode that is scattered mostly that way can be far off.", "It would be 18% higher without four-phonon scattering, the same with one isotope of each element, and 1% lower by relaxation times, which treat every collision as resisting the flow. Tunnelling between modes gives 46% of it, or 0.75 W/(m K), which is left out of the shares of the heat above. Our own correction for the longest sound waves, which phono3py's mesh samples poorly, gives 3% of the conductivity. In grains of 100 nm, whose walls scatter every phonon, it is 1.61 W/(m K), or 98% as much. That includes 0.75 W/(m K) of tunnelling, which was calculated again with the walls' scattering added to the modes' widths. Of the heat in those grains, tunnelling aside, half is carried below 150 cm⁻¹ and nine tenths below 520, and the lowest three branches carry 43%. With tunnelling, the conductivity within such a grain is 1.53 W/(m K) along a, 1.53 along b and 1.77 along c. Tunnelling isn't calculated again for the mean values without four-phonon scattering and with one isotope of each element, but is held at 0.75 W/(m K).", "By the fitted force constants, the lowest optical mode at Γ is 62 cm⁻¹, with 84% of its kinetic energy on O and 16% on La; and the lowest mode of the waves that double the cell, at q = (0, 1/2, 1), is 68 cm⁻¹, with 76% of its kinetic energy on La and 24% on O. A mode can be low because its atoms are heavy, so these shares needn't show which atom is held most loosely.", "At 600 K its phonons are strongly damped. Heat then also shifts their frequencies, which is left out, and can change the value by a third or more.", "A separate calculation of its harmonic spectrum, by frozen waves, found no imaginary mode at its own wavevectors.", "The remaining notes are on the crystal's structure and ground state.", "The crystal's relaxation moved far from the starting structure.", "The crystal's relaxation began in space group P-1 with 10 atoms in the primitive cell, and ended within 0.03 Å of the higher symmetry of space group R-3."]}, "run_times": {"this_property": ["Drawing of randomly displaced supercells: 2 s on 4 vCPUs (Intel Xeon).", "r²SCAN+U single point, 72 runs (spin-polarised): from 69 s (60 atoms, 2×2×2 k-mesh) to 23 min (100 atoms, 18 k-points) on 16 vCPUs, summing to 6.0 h.", "r²SCAN+U single point, with its SCF unconverged, 2 runs (100 atoms, spin-polarised): 16 min (6 k-points) and 21 min (2×2×2 k-mesh) on 16 vCPUs (AMD EPYC).", "r²SCAN+U single point, 2 runs (100 atoms, spin-polarised): 42 min (6 k-points) and 58 min (2×2×2 k-mesh) on 32 vCPUs (AMD EPYC).", "PBEsol+U single point, 4 runs (20 atoms, spin-polarised): from 11 s (24 k-points, light settings) to 24 s (48 k-points) on 4 vCPUs (AMD EPYC), summing to 74 s.", "PBEsol+U search for the lowest filling of the orbitals, 2 runs (20 atoms, 12 k-points, spin-polarised, light settings): 8 s to 2.8 min each on 4 vCPUs (AMD EPYC).", "PBEsol+U relaxation, 2 runs (20 atoms, spin-polarised): 19 s (48 k-points, 7 steps) and 27 s (196 k-points, 2 steps) on 16 vCPUs (AMD EPYC).", "PBEsol+U single point with band energies, 3 runs (20 atoms, 196 k-points, spin-polarised): from 27 s (bands at 67 k-points) to 38 s (bands at 134 k-points) on 16 vCPUs (AMD EPYC), summing to 94 s.", "PBEsol+U DFPT permittivity and Born charges with their ground state (20 atoms, 108 k-points, further k-points of its own for the field's response, spin-polarised): 4.0 min on 16 vCPUs (AMD EPYC).", "phono3py and FourPhonon, phonon Boltzmann transport with three-phonon scattering and randomly sampled four-phonon processes, after a fit of force constants to given forces (10 atoms, 1,215 three-phonon q-points): 5.9 min on 16 vCPUs (AMD EPYC).", "Together these used 162 vCPU-hours."]}}